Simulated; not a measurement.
{"formula": "K3WO(SH)S3", "space_group": "Pmn2_1", "property": "Bader charges", "method": {"name": "r²SCAN+rVV10, with Bader's analysis of the density", "program": "our DFT code", "known_error": "In our tests on over 100 crystals, our DFT code's and VASP's mean charges of an element differed by 0.01 e in the median, and by about 0.3 e at most, in perchlorates, where our DFT code's match a calculation with all the electrons."}, "notes": ["Sites are numbered by element in the order of the structure's list, and are given only where an element's atoms differ by 0.05 e or more.", "A Bader charge is not an oxidation state: in a salt it's usually smaller, and in an alloy it also counts how the atoms share the space.", "Our own script averages the atoms' charges, and gives any maximum of the density on a bond between two like atoms of a non-metal or metalloid to those atoms.", "The values leave out spin–orbit coupling.", "The remaining notes are on the crystal's structure and ground state.", "The gap in r²SCAN+rVV10 is typically 20 to 30% too narrow, by our tests."], "values": {"mean_charges_e": {"K": 0.84, "W": 2.14, "O": -1.05, "H": -0.08, "S": -0.88}, "charges_of_unlike_sites_e": {"S1": -0.93, "S2": -0.73, "S3": -0.93}, "mean_basin_volumes_Å3": {"K": 20.8, "W": 14.2, "O": 16.7, "H": 6.3, "S": 35.6}}, "structure": {"cell": {"a": 9.514, "b": 6.338, "c": 8.037}, "sites": [["K", "2a", 0, -0.0006, 0], ["K", "4b", 0.2285, 0.6079, 0.2557], ["W", "2a", 0, 0.9968, 0.51], ["O", "2a", 0, 0.8681, 0.3176], ["H", "2a", 0, 0.5911, 0.8243], ["S", "2a", 0, 0.3424, 0.4767], ["S", "2a", 0, 0.4964, 0.9744], ["S", "4b", 0.1888, 0.8999, 0.6507]], "relaxed_in": "r²SCAN+rVV10", "starting_structure": "a calculated one from the Materials Project"}, "ground_state": {"method": "r²SCAN+rVV10", "program": "our DFT code", "energy_above_hull_meV_per_atom": 0, "magnetic_order": "none"}, "run_times": {"this_property": ["Our DFT code, r²SCAN+rVV10 single point with Bader charges (20 atoms, 72 k-points): 21 s on 16 vCPUs (AMD EPYC)."]}}